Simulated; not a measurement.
{"formula": "CaCu", "space_group": "P6_3/mmc", "property": "optical response and colour of a metal", "method": {"name": "r²SCAN+rVV10", "program": "dft", "known_error": "In our tests on 21 metals, its reflectance near 633 nm missed the measured one by 4 percentage points in the median, but by 19 to 28 in copper, TiN and AuAl₂, and in an earlier test by 38 in VN."}, "notes": ["The spectrum is that of independent particles, without local fields or spin–orbit coupling. The free electrons' damping isn't calculated, but taken as 0.1 eV. The transitions between bands are smeared by 0.1 eV, and their lifetimes, which would smooth peaks and dips, are left out.", "A reflectance is a flat surface's at normal incidence, and the colour is that of its mirror reflection in daylight. They and ε are means over polarisations. The film is free-standing and has that mean ε, and the sunlight is AM1.5G. The sphere is far smaller than the wavelength, and a value for a range is a mean over photon energy. The dip is the lowest clear local minimum from 390 to 750 nm, and its place is only rough.", "r²SCAN+rVV10 puts the filled d bands of Cu too high, so any transitions from them begin too low, in a true metal by some tenths of an eV. Local fields would change ε most for light polarised perpendicular to its layers.", "The lowest plasmon is taken as the first energy at which ε₁ rises through zero with an ε₂ under 2, or under 5 if that zero is sharp. The strongest peak of energy loss can lie far higher."], "caution": "The crystal's structure or ground state is in some doubt; see the notes after the results.", "values": {"unscreened_plasma_energy_of_free_electrons_eV": 4.82, "least_unscreened_plasma_energy_over_polarisations_eV": 4.72, "polarisation_of_plasmon_and_onset": "along c", "lowest_plasmon_eV": 2.89, "interband_onset_eV": null, "width_of_clear_window_above_plasmon_eV": 0.0, "reflectance_percent": {"450 nm": 47, "550 nm": 74, "633 nm": 74, "650 nm": 73}, "permittivity_at_633_nm": {"ε1": -10, "ε2": 5.9}, "dip_in_reflectance": {"wavelength_nm": 410, "reflectance_percent": 39}, "interband_ε2": {"0.5 eV": 58, "0.75 eV": 34, "1 eV": 15, "1.25 eV": 17, "1.5 eV": 12, "2 eV": 5.3, "3 eV": 3.9, "5 eV": 2.5}, "plasmonic_quality_−ε1/ε2_at_633_nm": 1.7, "colour_CIELAB": {"L*": 87, "a*": -3, "b*": 21, "C*": 21}, "sunlight_absorbed_by_an_opaque_piece_percent": 28, "daylight_through_a_10_nm_film_percent": 58, "width_of_hyperbolic_range_eV": 0.0, "absorption_of_a_small_sphere_in_water_um2_per_um3": {"400 to 700 nm": 46, "700 to 1350 nm": 5.8}, "mean_interband_ε2_from_800_to_2500_nm": 24}, "structure": {"cell": {"a": 4.133, "c": 14.166}, "sites": [["Ca", "4f", "1/3", "2/3", 0.6192], ["Cu", "2b", 0, 0, 0.25], ["Cu", "2c", "1/3", "2/3", 0.25]], "relaxed_in": "r²SCAN+rVV10", "starting_structure": "a calculated one from the Alexandria database"}, "ground_state": {"method": "r²SCAN+rVV10", "program": "dft", "energy_above_hull_meV_per_atom": 13, "magnetic_order": "none"}, "notes_on_the_results": {"notes": ["The free electrons' plasma energy is 4.82 eV (4.9 across c and 4.7 along c). The plasmon is given for light polarised along c, since no other principal axis has a lower one. With the transitions between bands, the lowest plasmon lies at 2.89 eV, where that polarisation's ε₁ rises through zero and ε₂, with the free electrons' part, is 2.1. With such a loss a zero counts only if its width is under a fifth of its energy, and this one's width is 0.50 eV. By axis, the lowest plasmons are: 7.55 eV across c and 2.89 eV along c.", "Up to 8 eV, the mean ε₂ of the transitions between bands has a local peak of 4.5 at 3.2 eV. For light polarised along c, the ε₂ of the transitions between bands is already over 1 at 0.3 eV, the lowest energy that is looked at, so no onset is given. It is over 1 at the plasmon, so no clear window, in which it would stay under 1, opens there.", "At 633 nm, by axis, ε is −13 + 5.6i across c and −5.1 + 6.7i along c. Depending on the polarisation, it reflects 82% across c and 57% along c, a contrast of 24 points by the unrounded values.", "Between 0.5 and 5 eV, a small sphere of it in water absorbs with its most prominent peak at 4.36 eV, where its cross-section for each volume is 119 μm² per μm³ and ε is −2.2 + 2.4i for the polarisation that absorbs most. The sphere's plasmon needs ε₁ near −3.5 and a small ε₂.", "From 2.90 eV to 3.58 eV, ε₁ is negative for one polarisation and positive for another, and that is the widest of several such stretches. But to count as hyperbolic it has to be larger in size than ε₂ in both, and no such range is 0.05 eV wide. Within that stretch it comes nearest at 3.08 eV, where ε is −3.2 + 4.8i across c and 1.4 + 3.1i along c.", "The remaining notes are on the crystal's structure and ground state.", "The crystal lies 13 meV per atom above another structure of this formula, one from the Materials Project in space group Pnma."]}, "run_times": {"this_property": ["r²SCAN+rVV10 single point with independent-particle optics (8 atoms, 363 k-points, 137 bands, k·p interpolation between the k-points): 50 s on 4 vCPUs (Intel Xeon)."]}}